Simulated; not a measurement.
{"fragment": "Ta(HF)NF2", "formula": "TaHNF3", "face": "ε-TaN(10-11)", "about": "Part of a network of reactions for the thermal atomic layer deposition of TaN on itself. The slab was cut from the crystal at rev-vdW-DF2's lattice (a = 5.210, c = 2.913 Å), and is 9.2 Å thick, with its lowest 58% of atoms held and N outermost. In rev-vdW-DF2 it had the lowest surface energy of 12 endings with the film's own formula, of 4 low-index faces that aren't polar, each in its smallest cell. In rev-vdW-DF2's tests of this slab with Cl, CO and an adatom, a finer k-mesh than the energies' moved an energy of adsorption by up to 0.02 eV (0.7%), a wider cell (where the site was the same) by 0.006 eV (0.3%), and more held layers by 0.03 eV (1.1%), where the percentages are of those energies' mean size. Vibrations are taken on a rigid slab, so by the reduced mass the stretch of a bond to one of its N, other than H's, can be a quarter or more too low. The film is taken to be this form of the crystal, though it may grow in another, or be amorphous.", "method": "Plane-wave PAW DFT. rev-vdW-DF2 made the structures and vibrations, from starts that learned potentials proposed, and r²SCAN+rVV10, optB88-vdW and RPBE are single points on those structures. optB88-vdW is close kin to rev-vdW-DF2, so their agreement shows little, and RPBE has no dispersion, so it binds large fragments too weakly. A star marks what is adsorbed. Each fragment is alone in its cell on a clean face, where a film that grows is crowded and rough. Energies are electronic, with no zero-point energy unless they say so. The slab is Ta48N48, with its lowest 56 atoms held, in a cell of 1.12 nm² by 25 Å, with a dipole correction. Its k-mesh is 2×2 shifted for structures and 3×3 shifted for energies, which are extrapolated from a Gaussian smearing of 0.2 eV. Each energy had a search for lower electronic states. rev-vdW-DF2's also tested for a magnet, and the other methods have spin only where it found one. Free molecules and solids were relaxed in rev-vdW-DF2 too, in cells and meshes of their own, and each method has one cutoff for them and the slab. Atoms count as bonded within 1.22 times the sum of their covalent radii plus 0.1 Å, and hollows of different stacking aren't told apart. Wavenumbers are with the slab held still, so by the reduced mass the stretch of a bond to one of its atoms is too low, by up to about half where that atom is much the lighter.", "search": "The learned potential PET-MAD relaxed 112 starts, which were made by docking it at random sites. It then tried 96 changes to the lowest. Another learned potential relaxed 144 more starts. DFT relaxed 5 of the proposed structures.", "known_errors": ["Against 9 binding energies of H, O and small molecules on Ru, Rh and Ir, derived from measurements, the mean absolute error was 0.33 eV (29% of the mean size) in rev-vdW-DF2, 0.49 (43%) in r²SCAN+rVV10, 0.33 (29%) in optB88-vdW and 0.29 (25%) in RPBE. In rev-vdW-DF2, all of them were too strong. RPBE's error is mostly that of NH₃ and two alkanes, which it binds too weakly or not at all. In rev-vdW-DF2, 7 differences between them of over 0.2 eV (0.61 on average) were 25% off, and 100% had the right sign. So rev-vdW-DF2 missed our pass mark (0.2 eV and 25%, with differences under 50% off and 85% right in sign). Trends between faces are barely tested. No measured case had a halogen, a precursor or a large ligand, or was on Mo or a compound.", "In all 26 whole reactions that were checked against tabulated enthalpies (of metal halides, carbonyls and RuO₄), all four methods put the way from the gaseous precursor to the film too far uphill, by a mean 1.6 to 1.9 eV a molecule (47% to 57% of the mean size). Their spread doesn't show this error, and how it's shared among the steps is unknown.", "A random 75 early fragments were searched again, about three times as hard and from another seed. In rev-vdW-DF2 that found a state over 0.1 eV lower (3% of a mean formation energy) in 6 of them, by at most 0.8 eV. The larger ones among them had had about 50 to 65 starts on PET-MAD, where later ones have 112."], "first_starts_that_became_something_else_on_PET-MAD": {"TaNF3* + H*": 30, "TaNF2* + HF*": 12, "TaNF2* + F* + H*": 11, "Ta(HF)NF* + F*": 6, "others": 13}, "formation_energy_eV": {"reaction": "Ta(solid) + 3 HF(g) + NH3(g) → Ta(HF)NF2* + 2.5 H2(g)", "rev-vdW-DF2": -5.74, "r²SCAN+rVV10": -6.16, "optB88-vdW": -6.07, "RPBE": -4.43, "range": "1.73 eV, 31% of their mean size (0.42 eV without RPBE)", "signs": "agree"}, "in_rev-vdW-DF2": {"bonded": "Ta to 2 N and 4 Ta; F to 1 Ta; N to 2 Ta", "bonds_to_the_slab_Å": {"Ta1–N(s)": [2.02, 2.17], "Ta1–Ta(s)": [2.74, 3.23, 3.32, 3.4], "F5–Ta(s)": [2.11], "N6–Ta(s)": [2.06, 2.14]}, "own_bonds_Å": {"Ta1–F2": 2.42, "F2–H3": 0.96, "Ta1–F4": 1.97, "Ta1–F5": 2.13, "Ta1–N6": 1.97}, "bader_charge_e": -0.56, "bader_charges_e": {"Ta1": 2.33, "F2": -0.72, "H3": 0.72, "F4": -0.71, "F5": -0.74, "N6": -1.44}, "work_function_eV": {"clean": 4.28, "with_it": 4.39}, "d_band_centre_of_the_bonded_atoms_when_clean_eV": 0.92, "largest_move_of_a_slab_atom_Å": 0.13, "wavenumbers_cm-1": "60 84 98 131 141 146 174 195 233 327 337 411 503 532 569 689 734 3460", "poses_and_their_eV_above_it_on_the_structures_mesh": [["Ta to 2 N and 4 Ta; F to 1 Ta; N to 2 Ta", 0.0], ["Ta to 1 N and 3 Ta; F to 1 Ta; N to 2 Ta", 0.5]], "structure_Å": "Ta1 0.00 0.00 1.10; F2 0.14 1.56 2.95; H3 0.02 0.79 3.50; F4 -0.23 -0.84 2.87; F5 2.07 0.31 1.50; N6 -1.54 1.10 0.55; Ta(s) -1.33 0.03 -1.29; Ta(s) 0.68 -2.58 -0.88; Ta(s) 0.64 2.67 -0.90; N(s) 0.72 0.61 -0.85; Ta(s) 2.83 0.02 -0.45; N(s) -0.83 -1.56 0.11; Ta(s) -2.46 2.64 -0.48"}, "doubts": ["Some of these results are doubtful; see the notes after them."], "notes_on_the_results": {"doubts": ["In DFT 2 of its 5 starts didn't stay whole, and the lowest of those became TaNF3* + H*, so this minimum may be a high and short-lived one, whose energy is no guide to how strongly the face binds it."]}, "run_times": ["a search for a fragment's poses with the learned potential PET-MAD (102 atoms): 1,135 s on 16 vCPUs (AMD EPYC).", "relaxations with a learned potential, and not DFT (102 atoms): 31 s on one shared H100.", "rev-vdW-DF2 relaxation of a slab, 6 runs (96 to 102 atoms): 72 to 1,029 s each on 16 vCPUs (AMD EPYC, Intel Xeon).", "rev-vdW-DF2 single point on a slab, with a search for lower electronic states, 3 runs (96 to 102 atoms): 51 to 1,028 s each on 16 vCPUs (AMD EPYC, Intel Xeon).", "r²SCAN+rVV10 single point on a slab, with a search for lower electronic states, 2 runs (96 to 102 atoms): 311 to 514 s each on 16 vCPUs (AMD EPYC, Intel Xeon).", "optB88-vdW single point on a slab, with a search for lower electronic states, 2 runs (96 to 102 atoms): 78 to 123 s each on 16 vCPUs (AMD EPYC).", "RPBE single point on a slab, with a search for lower electronic states, 2 runs (96 to 102 atoms): 153 to 215 s each on 16 vCPUs (Intel Xeon).", "rev-vdW-DF2 force constants of an adsorbate by finite differences in the DFT code (102 atoms): 1,822 s on 16 vCPUs (Intel Xeon)."]}